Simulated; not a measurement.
{"material": "amorphous Si₀.₉Er₀.₁O₁.₆₇N₀.₁₉ on GaN", "family": "amorphous insulators on GaN and silicon carbide", "design": {"channel": "GaN", "host": "Si", "guest": "Er", "share": 0.1, "nitrogen": 0.1}, "what": "one cell of amorphous Si₀.₉Er₀.₁O₁.₆₇N₀.₁₉", "formula": "Er4N8O66Si36", "method": "Quenched from the melt with the learned potential PET-MAD, which also gave the vibrations, and relaxed with its cell in r²SCAN (our DFT code). The gap with vibrations is from one snapshot, so its difference from the gap at rest is noisy. A gap is at Γ. It passes over one filled level for every 20 anions, and up to as many empty ones that are spread over fewer than ten atoms. The optical permittivity is from r²SCAN in VASP.", "check_against_measurements": {"summary": "Barriers for holes were compared with 18 photoemission values from three groups, mostly of simple oxides on GaN. A change of insulator within one group's values was 0.63 eV off, against 1.03 eV for predicting no change, but among the metal oxides alone it was hardly better than predicting no change. Barriers for electrons failed the same check (1.6 eV off, no better than no change), and oxynitrides, the interface's own dipole and the other properties are unchecked.", "properties": {"barrier for holes": {"bar": "missed, with an error in a change of 0.63 eV, where 0.5 was allowed and predicting no change gives 1.03", "least_change_taken_as_resolved": "0.65 eV"}}, "failed": {"barrier for electrons": "an error in a change of 1.63 eV, against a bar of 0.50 and 1.60 for predicting no change"}}, "known_limit": "Against 12 measured cases on GaN and SiC, ten of this method's conduction edges were within about 0.8 eV, as often high as low. MgO's was about 3 eV too low, and that of an oxide of Al and Ti 1.5 eV too high. So a change in the barrier for electrons between insulators was no better than predicting none. Where our DFT code holds a lanthanide's 4f shell in the core, it uses pslibrary's PAW files with an added f projector. That projector was set by agreement with VASP, so a repeat in VASP isn't wholly independent.", "caveats": ["The learned potential treated Er as Y. DFT has Er with its 4f shell in the core, so the edges leave out any 4f levels.", "By our own rule, a cell is partly crystallised if its cations' strongest Bragg peak is over half a perfect crystal's. Glassy ones have 0.15 to 0.4 of it, and some lie between.", "The hybrid's gaps of these glasses can miss those of real films by about 2 eV either way. Silica's is 9.9 eV against a measured 8.9 (Afanas'ev and Stesmans, 2000), and MgO's barriers on GaN are 2.3 eV for holes and 0.1 for electrons, against a measured 1.2 and 2.8 (Supardan and colleagues, 2019)."], "quench_ps": 13.8, "partly_crystallised": false, "density_g_cm3": 2.967, "optical_permittivity_zz": 2.431, "gap_ev": {"r2scan": 5.561, "hse06": 6.054, "dielectric_dependent_pbe0": 8.308, "dielectric_dependent_pbe0_with_vibrations": 7.453}, "cations": {"Er": {"anions_around": 5.5, "median_bond_angstrom": 2.342}, "Si": {"anions_around": 4.0, "median_bond_angstrom": 1.625}}, "largest_force_left_ev_angstrom": 0.056, "structure_from_learned_potential": {"lattice_angstrom": [[11.726, 0.0, 0.0], [0.0, 11.726, 0.0], [0.0, 0.0, 11.726]], "sites_fractional": [["O", 0.6791, 0.3232, 0.3881], ["O", 0.0185, 0.5906, 0.7886], ["O", 0.3434, 0.4693, 0.9882], ["Si", 0.415, 0.637, 0.4682], ["O", 0.3466, 0.0588, 0.136], ["Si", 0.4133, 0.9123, 0.7156], ["Si", 0.5801, 0.3888, 0.7137], ["O", 0.1199, 0.816, 0.3634], ["Si", 0.7201, 0.7973, 0.0995], ["O", 0.4022, 0.4276, 0.1997], ["O", 0.0262, 0.5035, 0.5733], ["O", 0.858, 0.3621, 0.5047], ["N", 0.1443, 0.1896, 0.7945], ["O", 0.9815, 0.7207, 0.6119], ["O", 0.3318, 0.3793, 0.4651], ["Si", 0.7085, 0.3657, 0.2595], ["Si", 0.4641, 0.8755, 0.4566], ["Si", 0.3063, 0.6766, 0.6948], ["O", 0.9009, 0.789, 0.4137], ["Si", 0.2879, 0.1741, 0.1886], ["O", 0.6252, 0.2776, 0.797], ["Si", 0.1821, 0.8758, 0.7935], ["Si", 0.7957, 0.8363, 0.8814], ["Si", 0.8826, 0.3446, 0.9673], ["O", 0.4422, 0.8571, 0.1553], ["O", 0.8211, 0.0582, 0.1456], ["O", 0.4984, 0.9888, 0.9834], ["O", 0.8858, 0.2401, 0.0568], ["Si", 0.5682, 0.8884, 0.9131], ["O", 0.1498, 0.1616, 0.1934], ["N", 0.774, 0.6659, 0.1153], ["O", 0.4709, 0.5369, 0.3911], ["Er", 0.6467, 0.5474, 0.0388], ["O", 0.9081, 0.8727, 0.8158], ["N", 0.2647, 0.2149, 0.5711], ["O", 0.839, 0.4077, 0.2384], ["Si", 0.9539, 0.9585, 0.7163], ["O", 0.3533, 0.6958, 0.0152], ["Si", 0.0634, 0.2394, 0.2726], ["N", 0.0221, 0.2868, 0.6475], ["O", 0.0541, 0.3615, 0.2107], ["Er", 0.7387, 0.594, 0.7055], ["N", 0.5296, 0.353, 0.008], ["O", 0.7523, 0.7112, 0.8496], ["O", 0.9435, 0.4471, 0.0331], ["Si", 0.3864, 0.7317, 0.1434], ["Si", 0.6455, 0.9725, 0.2877], ["Si", 0.9897, 0.8363, 0.3206], ["Er", 0.2938, 0.1167, 0.8856], ["O", 0.5003, 0.7433, 0.4457], ["O", 0.6038, 0.7929, 0.0115], ["O", 0.129, 0.2631, 0.3916], ["Si", 0.9191, 0.6783, 0.1245], ["O", 0.5946, 0.4998, 0.7905], ["Si", 0.7707, 0.1742, 0.0926], ["Si", 0.9533, 0.4461, 0.1741], ["O", 0.3368, 0.8844, 0.3968], ["O", 0.4025, 0.0414, 0.7592], ["O", 0.0899, 0.937, 0.7082], ["O", 0.4573, 0.3475, 0.6674], ["O", 0.4814, 0.6366, 0.1832], ["O", 0.5677, 0.0412, 0.1929], ["O", 0.4693, 0.9153, 0.5882], ["O", 0.6899, 0.8605, 0.2186], ["Si", 0.6347, 0.2975, 0.9389], ["Si", 0.8732, 0.0622, 0.2762], ["O", 0.4968, 0.8422, 0.8069], ["O", 0.9311, 0.2948, 0.8528], ["O", 0.6927, 0.1711, 0.9731], ["O", 0.274, 0.7421, 0.2213], ["O", 0.9631, 0.7892, 0.1948], ["Si", 0.0635, 0.656, 0.9018], ["O", 0.9702, 0.9724, 0.3079], ["Si", 0.2515, 0.7812, 0.3527], ["O", 0.404, 0.6247, 0.6065], ["Si", 0.0529, 0.6116, 0.6542], ["N", 0.2965, 0.824, 0.7129], ["O", 0.8548, 0.4561, 0.7039], ["Si", 0.2616, 0.2594, 0.4303], ["O", 0.2218, 0.9598, 0.8936], ["O", 0.186, 0.638, 0.6438], ["O", 0.7534, 0.0399, 0.3443], ["O", 0.7466, 0.3877, 0.9564], ["N", 0.6247, 0.4715, 0.2154], ["Si", 0.9994, 0.205, 0.7696], ["O", 0.24, 0.3876, 0.6897], ["O", 0.8076, 0.867, 0.0167], ["Si", 0.4043, 0.3762, 0.0697], ["O", 0.968, 0.6849, 0.9947], ["Si", 0.728, 0.3173, 0.517], ["O", 0.6981, 0.2484, 0.1821], ["O", 0.6884, 0.9347, 0.8509], ["O", 0.8849, 0.9189, 0.6005], ["O", 0.5591, 0.9481, 0.3905], ["O", 0.7597, 0.7243, 0.5795], ["Si", 0.8762, 0.7865, 0.5501], ["Si", 0.4639, 0.987, 0.1198], ["Si", 0.3382, 0.3439, 0.6012], ["Si", 0.1646, 0.2666, 0.6715], ["O", 0.3216, 0.2611, 0.0819], ["Er", 0.7241, 0.1116, 0.7376], ["O", 0.939, 0.1828, 0.2945], ["N", 0.9111, 0.0918, 0.7522], ["O", 0.2868, 0.6692, 0.4256], ["O", 0.6554, 0.4098, 0.5981], ["O", 0.3323, 0.6119, 0.8137], ["O", 0.3287, 0.2037, 0.3183], ["Si", 0.9395, 0.4011, 0.6112], ["Si", 0.4963, 0.5141, 0.2568], ["O", 0.1614, 0.5819, 0.9647], ["O", 0.1249, 0.7686, 0.8556], ["Si", 0.2967, 0.5897, 0.9441], ["O", 0.7141, 0.1973, 0.5824], ["O", 0.9804, 0.5773, 0.1984]]}, "structure_after_r2scan": {"lattice_angstrom": [[11.819, 0.219, -0.016], [0.219, 11.854, -0.518], [-0.016, -0.518, 11.404]], "sites_fractional": [["O", 0.6715, 0.3343, 0.3876], ["O", 0.0439, 0.5775, 0.7805], ["O", 0.35, 0.4576, 0.9669], ["Si", 0.4179, 0.6511, 0.4624], ["O", 0.3459, 0.0673, 0.128], ["Si", 0.4028, 0.9088, 0.7256], ["Si", 0.5853, 0.3904, 0.7311], ["O", 0.1244, 0.8295, 0.3572], ["Si", 0.7197, 0.7941, 0.0948], ["O", 0.396, 0.4395, 0.1864], ["O", 0.0316, 0.4923, 0.557], ["O", 0.8566, 0.3526, 0.503], ["N", 0.1356, 0.1914, 0.7962], ["O", 0.9848, 0.7106, 0.6146], ["O", 0.3238, 0.3936, 0.4884], ["Si", 0.7054, 0.3666, 0.2567], ["Si", 0.4641, 0.8845, 0.4567], ["Si", 0.3059, 0.6757, 0.6907], ["O", 0.9131, 0.7857, 0.4163], ["Si", 0.2831, 0.1838, 0.1871], ["O", 0.6336, 0.2717, 0.7919], ["Si", 0.1704, 0.8731, 0.8037], ["Si", 0.806, 0.8458, 0.8796], ["Si", 0.8729, 0.3358, 0.9699], ["O", 0.4412, 0.861, 0.149], ["O", 0.8313, 0.055, 0.1413], ["O", 0.5115, 0.986, 0.9891], ["O", 0.8929, 0.2285, 0.0468], ["Si", 0.5764, 0.8838, 0.9082], ["O", 0.1481, 0.1642, 0.1941], ["N", 0.7727, 0.6626, 0.1082], ["O", 0.4681, 0.5423, 0.3832], ["Er", 0.6447, 0.5468, 0.0335], ["O", 0.9157, 0.9059, 0.8399], ["N", 0.2723, 0.2237, 0.5768], ["O", 0.8332, 0.4116, 0.2504], ["Si", 0.9525, 0.9582, 0.7192], ["O", 0.3712, 0.6851, 0.0029], ["Si", 0.0595, 0.2435, 0.2806], ["N", 0.0268, 0.2908, 0.6452], ["O", 0.0452, 0.3619, 0.222], ["Er", 0.7358, 0.5936, 0.6977], ["N", 0.5122, 0.3083, 0.0002], ["O", 0.7823, 0.7212, 0.8255], ["O", 0.9327, 0.4383, 0.0414], ["Si", 0.3962, 0.7335, 0.1355], ["Si", 0.6419, 0.9803, 0.2966], ["Si", 0.991, 0.8396, 0.3229], ["Er", 0.269, 0.1177, 0.9029], ["O", 0.5014, 0.7516, 0.4363], ["O", 0.6097, 0.7849, 0.9987], ["O", 0.1283, 0.274, 0.4016], ["Si", 0.9169, 0.671, 0.1245], ["O", 0.6086, 0.5001, 0.821], ["Si", 0.7818, 0.1646, 0.0835], ["Si", 0.9449, 0.4466, 0.1861], ["O", 0.3407, 0.8972, 0.39], ["O", 0.3823, 0.0354, 0.7832], ["O", 0.0854, 0.9247, 0.7053], ["O", 0.4585, 0.3644, 0.6858], ["O", 0.4921, 0.6389, 0.1756], ["O", 0.5548, 0.0464, 0.2118], ["O", 0.4544, 0.92, 0.5952], ["O", 0.6852, 0.8659, 0.2181], ["Si", 0.6323, 0.2766, 0.9407], ["Si", 0.872, 0.066, 0.2794], ["O", 0.5004, 0.8397, 0.7992], ["O", 0.9106, 0.2978, 0.8404], ["O", 0.704, 0.1558, 0.9604], ["O", 0.2831, 0.7422, 0.2136], ["O", 0.9611, 0.7872, 0.1927], ["Si", 0.072, 0.6513, 0.9015], ["O", 0.9613, 0.9735, 0.3205], ["Si", 0.2559, 0.7936, 0.3478], ["O", 0.4137, 0.6394, 0.6025], ["Si", 0.0624, 0.6023, 0.644], ["N", 0.2911, 0.8198, 0.7267], ["O", 0.8635, 0.4726, 0.6995], ["Si", 0.2607, 0.2737, 0.4396], ["O", 0.1965, 0.9669, 0.9084], ["O", 0.1928, 0.6311, 0.6265], ["O", 0.7497, 0.0531, 0.3442], ["O", 0.7344, 0.3728, 0.9743], ["N", 0.6215, 0.4649, 0.2014], ["Si", 0.9947, 0.2087, 0.7582], ["O", 0.2375, 0.3878, 0.7203], ["O", 0.8074, 0.8624, 0.0221], ["Si", 0.3957, 0.3676, 0.0575], ["O", 0.97, 0.6657, 0.9933], ["Si", 0.7267, 0.3173, 0.5151], ["O", 0.7067, 0.244, 0.177], ["O", 0.6916, 0.9299, 0.8483], ["O", 0.8668, 0.8999, 0.6178], ["O", 0.5654, 0.9549, 0.4076], ["O", 0.7674, 0.6983, 0.5617], ["Si", 0.8775, 0.7689, 0.5505], ["Si", 0.4629, 0.9895, 0.1221], ["Si", 0.3371, 0.3531, 0.6232], ["Si", 0.1664, 0.2696, 0.682], ["O", 0.3022, 0.2667, 0.0793], ["Er", 0.7305, 0.1059, 0.7125], ["O", 0.9407, 0.1835, 0.3004], ["N", 0.912, 0.0964, 0.7287], ["O", 0.2905, 0.69, 0.4255], ["O", 0.6572, 0.4101, 0.6121], ["O", 0.332, 0.5994, 0.7988], ["O", 0.3283, 0.2222, 0.3183], ["Si", 0.9447, 0.4018, 0.6046], ["Si", 0.4957, 0.5174, 0.2448], ["O", 0.1744, 0.5893, 0.968], ["O", 0.1154, 0.7687, 0.8613], ["Si", 0.3057, 0.5801, 0.9331], ["O", 0.7138, 0.1975, 0.569], ["O", 0.9706, 0.5781, 0.2095]]}, "run_times": ["r²SCAN and HSE06 on the channel's crystal in our DFT code (4 atoms): 11 s on 16 vCPUs (Intel Xeon).", "melt, quench and vibrations of the glass with PET-MAD, 6 runs (114 atoms): 1,240 to 2,476 s each on 4 vCPUs (AMD EPYC, Intel Xeon).", "r²SCAN relaxation of the glass in our DFT code, 6 runs (114 atoms): 163 to 349 s each on 16 vCPUs (AMD EPYC, Intel Xeon).", "levels of the glass in our DFT code, once with HSE06 and twice with dielectric-dependent PBE0, 6 runs (114 atoms): 225 to 334 s each on 16 vCPUs (AMD EPYC, Intel Xeon).", "melt and quench of the insulator on the channel with PET-MAD, 10 runs (297 atoms): 1,537 to 3,090 s each on 16 vCPUs (AMD EPYC).", "r²SCAN relaxation of the stack in our DFT code, 10 runs (387 atoms): 338 to 2,160 s each on 16 vCPUs (AMD EPYC, Intel Xeon)."]}